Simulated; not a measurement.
{"title": "SiCl₄(g) → SiCl₃* + Cl*, at two neighbouring top atoms (bare Si and bare Si) on otherwise H-covered 4H-SiC(0001)", "sort": "dissociative adsorption", "process": "epitaxy on 4H-SiC from the vapour, or its doping, pretreatment or contamination", "equation": "SiCl₄(g) → SiCl₃* + Cl*", "surface": "H-covered 4H-SiC(0001): the face that ends in Si. Each dangling bond bears H, except at the reacting site. The site is two neighbouring top atoms (Si and Si), which are bare. What it costs to uncover a site isn't counted. In the equation, * marks a group on the surface.", "molecules": ["silicon tetrachloride"], "series": [{"series": "dissociative adsorption, as the reaction changes (crystal: 4H-SiC; face: (0001); cover of the other sites: H; at two neighbouring top atoms (bare Si and bare Si))", "what_changes": "the reaction", "here": "SiCl₄(g) → SiCl₃* + Cl*"}, {"series": "dissociative adsorption, as the face changes (reaction: SiCl₄(g) → SiCl₃* + Cl*; crystal: 4H-SiC; cover of the other sites: H)", "what_changes": "the face", "here": "(0001), at two neighbouring top atoms (bare Si and bare Si)"}], "method": {"slab": "The slab has 8 atomic layers, and was built at the bulk's r²SCAN+rVV10 lattice constants. Its lowest two layers are held, as is the underside's ending of H. The top's reconstruction and cover were chosen, and weren't tested against others. For this record DFT relaxed all but the 36 held atoms of the slab's 118 (Si₄₈C₄₈H₂₂), in a periodic cell of 10.65 by 10.65 Å at 120° (0.98 nm²) that is 25 Å high.", "dft": "Plane-wave PAW DFT in our DFT code, with a cutoff of 510 eV (around which the plane waves fade out), a 2×2 mesh of k-points shifted from Γ by 0.5 and 0.5 of a step, Gaussian smearing of 0.02 eV and a dipole correction. Each gas is one molecule in a box, at the same cutoff. Structures were converged on r²SCAN+rVV10's own forces, to 0.03 eV/Å unless a doubt says otherwise, by our optimiser, in which a learned potential only chooses the next point. Each energy is then a single point with a search for lower electronic states, magnetic ones included. The values in HSE06-D3(BJ), rev-vdW-DF2, RPBE and ωB97M-V are such single points on r²SCAN+rVV10's structures, and not those methods' own minima or saddles. RPBE has no dispersion term, so can put a state that dispersion binds, as it does a large adsorbed molecule, far too high.", "search": "Paths were searched with the potential PET-MAD (PET-MAD-S 1.6, learned from r²SCAN without spin), with D3(BJ) added. From 2 choices of reacting atoms it relaxed 240 poses with the bonds half made, tried to climb from 2 of them to saddles, and drove the bonds from 78 other starts, and found 0 paths. A path, or another reaction altogether, may exist.", "zero_point_terms": "They are harmonic, from the vibrations of 17 atoms at and around the reacting bonds, with all the others held. Each is for r²SCAN+rVV10's own states, and needn't suit a method whose value is between others."}, "known_errors": ["This sort of step missed our check against measurements. Against 3 measured activation energies of hydrides' and HCl's sticking on Si(001) and Ge(001), with zero-point terms added and the lowest of our mechanisms for each, r²SCAN+rVV10 was off by 0.33 eV on average (98% of their mean size), and too low in each. On the same structures the error was 0.26 eV (77%) in HSE06-D3(BJ), 0.21 eV (62%) in rev-vdW-DF2, 0.19 eV (57%) in RPBE. An apparent activation energy of sticking is only a rough measure of the saddle's energy from the gas.", "In 94 random steps of this kind, a second search with two to four times the tries found a path more than 0.1 eV lower, or one with no barrier, in 6, where barriers averaged 1.0 eV. Six slower ones hadn't ended, and neither search can find a mechanism that wasn't among its routes.", "On our structures, mostly of non-metals, VASP's single points repeated 133 of r²SCAN+rVV10's barriers to 0.008 eV on average (1% of their mean size), and 159 reaction energies to 0.012 eV (1%). A finer k-mesh moved such values by under 0.01 eV on average (under 1%), and by 0.17 eV at most.", "Energies are electronic ones, extrapolated to no smearing, with no zero-point, thermal or entropy terms and no spin–orbit coupling. They hold for this slab and coverage, and the slab's size wasn't varied for this case."], "doubts": ["Some of these results are doubtful; see the notes after them."], "reacting_bonds": {"where_the_product's_search_began": "SiCl₃ goes to a surface Si atom and Cl to the other", "bonds_to_form": ["Si119–Si1", "Cl120–Si5"], "bonds_to_break": ["Si119–Cl120"]}, "outcome": "No path for this step was found, so the barrier is unknown. One search ended thus: “The search with the potential found no path.” The product is the lowest that a separate search with the potential found, relaxed by DFT.", "values": [{"quantity": "barrier", "definition": "No path was found.", "eV": null}, {"quantity": "reaction energy", "definition": "The energy of the surface after the step less that of the reactants apart. It's negative where the step releases energy.", "eV": {"r²SCAN+rVV10": -2.66, "HSE06-D3(BJ)": -3.21, "rev-vdW-DF2": -2.75, "RPBE": -1.46, "ωB97M-V": -3.23}, "agreement": "The slab's 4 methods with dispersion agree on the sign, and span 0.57 eV, or 21% of r²SCAN+rVV10's value. RPBE, without dispersion, has the same sign as r²SCAN+rVV10.", "zero_point_term_to_add_eV": {"r²SCAN+rVV10": 0.04}}], "states": {"about": "All of these are r²SCAN+rVV10's, unless a key names another method. An atom's number is its place in the cell, and a bonded neighbour is any atom within about 1.3 times the sum of the covalent radii, which at a saddle can be a mere contact. Energies count from the surface before the step, with any arriving gas far away. Atoms' moments are Hirshfeld's. A slab's gap and edges are those of the whole thin slab at its k-points, surface states and underside included, so they aren't the material's own. Those points omit Γ, so they can overstate even the slab's gap, and serve only to compare states. Where a molecule has no bound empty level, its LUMO is a state of its box. The dipole is the whole cell's, and is positive where its positive end is on top.", "in_order": [{"state": "the surface before the step", "is": "a minimum", "bonded_neighbours_Å": {"Si1": "C23 1.88, C15 1.88, C13 1.88", "Si5": "C19 1.88, C15 1.88, C18 1.88"}, "bader_charges_e": {"Si1": 2.16, "Si5": 2.16}, "moments_muB": {"cell": -2.0, "Si1": -0.61, "Si5": -0.61, "C15": -0.11}, "gap_eV": {"r²SCAN+rVV10": 1.67, "HSE06-D3(BJ)": 2.09}, "band_edges_from_the_vacuum_eV": {"r²SCAN+rVV10": {"highest_filled": -5.28, "lowest_empty": -3.61}, "HSE06-D3(BJ)": {"highest_filled": -5.52, "lowest_empty": -3.43}}, "dipole_e_Å": -1.01}, {"state": "the arriving gas", "is": "a molecule of SiCl₄", "lengths_Å": {"Si119–Cl120": 2.02}, "bonded_neighbours_Å": {"Si119": "Cl120 2.02, Cl121 2.02, Cl122 2.02, Cl123 2.02", "Cl120": "Si119 2.02"}, "bader_charges_e": {"Si119": 3.03, "Cl120": -0.76}, "homo_lumo_gap_eV": {"r²SCAN+rVV10": 7.08, "HSE06-D3(BJ)": 7.89}}, {"state": "the surface after the step", "is": "a minimum", "energy_eV": -2.66, "lengths_Å": {"Si119–Si1": 2.55, "Cl120–Si5": 2.07, "Si119–Cl120": 3.44}, "bonded_neighbours_Å": {"Si1": "C23 1.89, C13 1.90, C15 1.90, Si119 2.55", "Si5": "C19 1.86, C18 1.86, C15 1.87, Cl120 2.07", "Si119": "Cl123 2.05, Cl121 2.05, Cl122 2.06, Si1 2.55", "Cl120": "Si5 2.07"}, "bader_charges_e": {"Si1": 2.29, "Si5": 2.92, "Si119": 2.08, "Cl120": -0.78, "sum over the atoms from the gas": -0.97}, "gap_eV": {"r²SCAN+rVV10": 3.1, "HSE06-D3(BJ)": 3.71}, "band_edges_from_the_vacuum_eV": {"r²SCAN+rVV10": {"highest_filled": -6.73, "lowest_empty": -3.63}, "HSE06-D3(BJ)": {"highest_filled": -7.15, "lowest_empty": -3.44}}, "dipole_e_Å": -1.29}]}, "structures": {"about": "Positions in Å of the reacting groups and the atoms that hold them, with the vacuum along +z. The slab is periodic in its plane, so two bonded atoms may be printed a cell apart. The minima and saddles are r²SCAN+rVV10's.", "the surface before the step": "Si1 1.78 0.00 15.22; Si5 1.78 3.08 15.22; C13 3.56 0.00 14.63; C15 0.88 1.54 14.63; C18 3.56 3.07 14.63; C19 0.88 4.62 14.62; C23 0.88 -1.55 14.62", "the surface after the step": "Si1 1.77 -0.02 15.36; Si5 1.79 3.10 15.22; C13 3.54 0.00 14.69; C15 0.89 1.53 14.70; C18 3.55 3.08 14.62; C19 0.89 4.62 14.62; C23 0.89 -1.54 14.67; Si119 1.70 -0.17 17.91; Cl120 1.85 3.21 17.28; Cl121 0.18 0.84 18.86; Cl122 1.44 -2.04 18.71; Cl123 3.45 0.45 18.77"}, "notes_on_the_results": {"doubts": ["The program warned of the electronic state or energy of the surface before the step (changed order)."]}, "run_times": ["relaxations with the learned potential PET-MAD and D3(BJ) (118 atoms): 30 s on 8 vCPUs (Intel Xeon).", "r²SCAN+rVV10 relaxation in our DFT code, with the learned potential PET-MAD choosing the steps, 6 runs (118 to 123 atoms): 121 to 211 s each on 16 vCPUs (AMD EPYC).", "r²SCAN+rVV10 single point in our DFT code, with a search for lower electronic states, 6 runs (118 to 123 atoms): 111 to 338 s each on 16 vCPUs (AMD EPYC, Intel Xeon 6975P-C).", "search for the step's paths with the learned potential PET-MAD and D3(BJ), 2 runs (123 atoms): 4,813 to 8,383 s each on 16 vCPUs (AMD EPYC).", "search for the lowest product with the learned potential PET-MAD and D3(BJ) (123 atoms): 200 s on 16 vCPUs (Intel Xeon).", "r²SCAN+rVV10 relaxation of a molecule in our DFT code, with the learned potential PET-MAD choosing the steps (5 atoms): 13 s on 8 vCPUs (AMD EPYC).", "r²SCAN+rVV10 single point of a molecule in our DFT code, with a search for lower electronic states (5 atoms): 20 s on 8 vCPUs (AMD EPYC).", "rev-vdW-DF2 single point of a molecule in our DFT code, with a search for lower electronic states (5 atoms): 12 s on 8 vCPUs (AMD EPYC).", "RPBE single point of a molecule in our DFT code, with a search for lower electronic states (5 atoms): 16 s on 8 vCPUs (Intel Xeon).", "HSE06-D3(BJ) single point of a molecule in our DFT code, with a search for lower electronic states (5 atoms): 14 s on 8 vCPUs (AMD EPYC).", "ωB97M-V single point of a molecule in our DFT code, with a search for lower electronic states (5 atoms): 73 s on 8 vCPUs (AMD EPYC).", "rev-vdW-DF2 single point in our DFT code, with a search for lower electronic states, 2 runs (118 to 123 atoms): 60 to 92 s each on 16 vCPUs (AMD EPYC).", "RPBE single point in our DFT code, with a search for lower electronic states, 2 runs (118 to 123 atoms): 91 to 123 s each on 16 vCPUs (AMD EPYC, Intel Xeon).", "HSE06-D3(BJ) single point in our DFT code, with a search for lower electronic states (118 atoms): 13 s on one H200.", "ωB97M-V single point in our DFT code, with a search for lower electronic states (118 atoms): 35 s on one H200.", "HSE06-D3(BJ) single point in our DFT code, with a search for lower electronic states (123 atoms): 29 s on one H100.", "ωB97M-V single point in our DFT code, with a search for lower electronic states (123 atoms): 47 s on one H100.", "r²SCAN+rVV10 force constants by finite differences in our DFT code, 2 runs (118 to 123 atoms): 703 to 5,460 s each on 16 vCPUs (AMD EPYC, Intel Xeon).", "r²SCAN+rVV10 force constants by finite differences in our DFT code (5 atoms): 76 s on 8 vCPUs (AMD EPYC)."]}